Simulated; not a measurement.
{"material": "amorphous SiO₂/largely crystalline HfO₂ with an oxide layer of 75% Nb and 25% Sn", "family": "dipole layers between amorphous silica and largely crystalline hafnia", "design": {"dopant": "Nb", "codopant": "Sn", "share": 25}, "added_cations_1e14_per_cm2": {"Nb": 5.44, "Sn": 1.81}, "method": "Learned potentials made this structure. NEP89 quenched the two films, and PET-MAD relaxed them, and then, with every mass set to 25 u, melted the middle of the stack at 5000 K, held it at 3200 K for 4.5 ps, cooled it to 1400 K in 9 ps and then to 100 K, and relaxed it. r²SCAN at 500 eV (PAW, Γ point, dipole correction) then relaxed it for up to 12 steps, towards 0.12 eV/Å. Atoms tagged 0 stayed where the potentials put them, and those tagged 2 moved as one body. The undoped stacks' and crystalline oxides' values were calculated beforehand in the DFT code, with the same PAW files. A threshold shift is the vacuum step of a blank, which is the same stack with a layer of HfO₂, less this stack's.", "check_against_measurements": "This method missed its check: for six elements, differences between mean shifts were 0.32 V off, where 0.25 was allowed and predicting no change gives 0.44. That supports a large change's direction, and not its size. The other quantities are unchecked. No measured shift was compared for Nb. No measured shift was compared for Sn.", "limits": "There is no silicon channel, gate metal or fixed charge, and the layer was put at the interface by hand. The potentials have no explicit long-range electrostatics. PET-MAD's energies favour large dipoles more than r²SCAN's do, so it probably exaggerates differences between layers. The slab's free faces can set its gap. The melt's height is fixed by an assumed volume for each oxide, which the added thickness mostly repeats.", "note": "This is one small glass. Its step scatters from glass to glass by 0.6 to 1.2 V, depending on the layer, so only the mean of many is a prediction. A state's shares are as the DFT code divides it among the atoms, and another division would give other shares.", "zero_of_the_shifts": "The blank only adds HfO₂ to HfO₂, which should shift nothing, yet its vacuum step lies 0.26 ± 0.05 V from that of the stack with no layer, for an unknown cause. So the zero of these shifts is unsure by about that much, and those from the blank were mostly more negative than the measured ones. This layer's mean shift is negative from the blank and positive from the stack with no layer, so the calculation doesn't show which way it moves a threshold.", "threshold_shift_of_all_cells_V": {"mean": -0.261, "standard_error": 0.077, "cells": 123, "mean_from_the_stack_with_no_layer": 0.012}, "r2SCAN": {"vacuum_step_hafnia_less_silica_eV": -0.345, "slab_gap_eV": 2.533, "highest_filled_state_shares": {"O": 0.95, "Si": 0.0, "Hf": 0.02, "Nb": 0.02, "Sn": 0.01}, "lowest_empty_state_shares": {"O": 0.34, "Si": 0.02, "Hf": 0.01, "Nb": 0.63, "Sn": 0.0}, "threshold_shift_V": -0.884, "largest_force_left_eV_per_angstrom": 0.12, "dopants": {"Nb": {"effective_coordination_number": 4.45, "oxygen_bond_angstrom": 1.895, "share_of_its_oxygens_on_Si": 0.38, "share_of_its_oxygens_on_Hf": 0.33}, "Sn": {"effective_coordination_number": 5.31, "oxygen_bond_angstrom": 2.007, "share_of_its_oxygens_on_Si": 0.18, "share_of_its_oxygens_on_Hf": 0.55}}, "Si_O_Si_bridges": 42, "oxygens_on_one_Si": 12, "O_O_bonds": 0}, "structure_from_the_learned_potentials": {"cell_angstrom": [10.5, 10.5, 30.0], "elements": "O Si O O Si Si O O O O O Si O Si O Si O O Si O O O O Si Si O Si O Si O Si O O O Si Si O O Si O O O Si O Si O Si Si Si O O O Si Si O O O Si O O O O O O O Si O O O O O O O O O Hf Hf O O O O O O O O Hf O O O O O O O Hf O O O O O O Hf Hf O O O O Hf O Hf Hf O O O Hf Hf O O O O Hf O O O Hf O Hf O O O Hf Hf Hf O Hf O Hf O Hf Hf Hf Hf O O Hf Nb O O O Sn Nb O O O O O O Nb Nb O Nb O O O Nb O O O O O O Sn", "tags": "100000110010011000101101101111001010101110010001001100001110001000001010212211122222122112221212211112211111122111121221112122222222221111221111111111111111111111111111111", "positions_angstrom": [[8.408, 9.499, 9.789], [5.124, 1.172, 6.376], [5.323, 3.706, 8.714], [8.865, 1.651, 6.079], [7.66, 2.62, 6.598], [10.136, 1.412, 7.049], [8.233, 0.168, 12.131], [3.768, 0.565, 10.541], [8.237, 4.099, 6.346], [4.528, 6.225, 8.72], [7.665, 0.084, 19.989], [8.641, 9.618, 8.206], [7.549, 8.554, 5.355], [7.796, 5.382, 15.995], [2.825, 3.3, 12.426], [0.167, 6.698, 8.74], [8.772, 8.165, 7.504], [3.753, 8.69, 9.181], [2.963, 10.045, 9.559], [9.89, 0.076, 7.928], [7.655, 5.738, 11.049], [9.218, 6.136, 16.178], [0.75, 8.021, 7.944], [6.706, 7.008, 11.286], [0.882, 6.033, 12.893], [2.434, 0.303, 8.24], [7.598, 9.57, 11.178], [7.672, 8.149, 11.945], [2.268, 4.051, 11.12], [3.465, 4.385, 10.148], [5.025, 7.752, 8.765], [9.002, 6.321, 5.536], [6.062, 1.91, 10.472], [10.246, 2.674, 8.078], [9.468, 1.184, 12.071], [6.013, 2.256, 8.911], [1.647, 5.454, 14.196], [3.163, 4.462, 7.317], [10.292, 2.897, 9.719], [9.496, 4.205, 10.225], [6.019, 9.911, 11.051], [3.552, 1.296, 5.996], [1.809, 5.321, 7.015], [1.642, 5.48, 11.566], [9.44, 5.14, 6.564], [1.423, 5.681, 8.568], [2.34, 0.419, 6.63], [9.273, 5.586, 11.024], [8.935, 7.883, 5.896], [7.305, 10.165, 7.482], [1.751, 9.498, 10.533], [0.267, 0.308, 12.625], [4.047, 4.688, 8.709], [1.264, 8.144, 6.395], [5.156, 1.198, 8.014], [0.493, 4.634, 6.294], [6.191, 7.636, 9.886], [5.207, 0.784, 11.252], [9.695, 1.617, 10.526], [9.471, 5.82, 8.042], [0.996, 1.225, 6.224], [10.416, 8.448, 5.491], [9.828, 5.61, 12.566], [2.024, 6.709, 6.148], [6.22, 2.295, 5.886], [6.49, 9.203, 6.433], [7.465, 2.416, 8.202], [5.609, 8.139, 7.289], [10.07, 6.832, 10.244], [2.268, 9.375, 6.108], [1.299, 3.076, 10.262], [5.518, 10.246, 5.699], [4.342, 5.045, 24.595], [3.45, 3.918, 15.862], [6.826, 10.293, 22.828], [8.301, 3.294, 24.215], [9.586, 6.97, 20.436], [5.47, 8.578, 21.013], [2.548, 3.193, 18.781], [1.576, 3.29, 22.829], [4.344, 8.542, 24.592], [6.823, 3.295, 22.832], [9.549, 3.302, 22.627], [4.344, 1.544, 24.592], [8.385, 0.759, 15.158], [5.711, 5.045, 23.122], [4.302, 10.296, 22.635], [10.01, 1.855, 16.756], [5.089, 3.011, 18.748], [1.576, 6.79, 22.831], [1.902, 1.538, 24.642], [9.596, 1.546, 24.581], [7.252, 9.448, 17.48], [0.463, 5.041, 23.114], [0.463, 3.078, 14.719], [7.156, 8.545, 24.643], [1.901, 5.038, 24.644], [10.332, 1.588, 20.847], [1.387, 7.585, 16.459], [5.386, 1.637, 21.026], [0.76, 1.718, 18.352], [0.466, 8.54, 23.112], [4.298, 6.796, 22.637], [5.412, 4.872, 20.904], [8.683, 7.615, 18.601], [0.462, 6.77, 18.906], [3.762, 2.454, 17.209], [2.914, 5.012, 20.65], [6.86, 8.656, 19.377], [0.466, 1.54, 23.111], [7.157, 1.543, 24.642], [5.133, 1.152, 12.83], [7.442, 1.589, 17.57], [9.521, 10.161, 20.561], [3.839, 3.111, 20.54], [1.902, 8.542, 24.643], [7.003, 5.034, 17.324], [6.825, 6.793, 22.833], [1.579, 10.291, 22.826], [1.498, 5.003, 19.131], [5.845, 6.832, 19.173], [3.241, 6.141, 18.376], [9.595, 5.046, 24.588], [9.366, 3.503, 20.571], [9.596, 8.542, 24.583], [8.302, 6.792, 24.216], [4.296, 3.299, 22.637], [9.549, 6.795, 22.627], [7.154, 5.043, 24.645], [3.047, 3.29, 24.221], [8.303, 10.292, 24.213], [5.714, 1.543, 23.121], [9.552, 10.294, 22.627], [3.049, 10.29, 24.219], [0.262, 8.613, 21.0], [6.639, 4.878, 19.287], [2.312, 1.173, 17.262], [4.118, 6.762, 20.345], [3.048, 6.79, 24.221], [5.714, 8.544, 23.12], [3.946, 10.126, 20.564], [8.283, 5.359, 20.267], [0.221, 5.09, 20.969], [2.617, 6.062, 16.481], [8.534, 0.168, 16.981], [2.843, 1.325, 20.501], [0.911, 7.677, 12.9], [5.202, 10.33, 19.007], [6.439, 1.461, 19.279], [10.116, 7.457, 17.18], [9.677, 9.057, 16.419], [10.469, 3.499, 18.938], [2.973, 9.65, 13.283], [5.28, 9.161, 14.518], [10.032, 0.096, 18.597], [4.085, 6.623, 15.014], [9.261, 2.492, 15.032], [4.33, 0.469, 14.397], [2.806, 1.476, 14.437], [5.505, 7.332, 14.235], [8.117, 3.97, 15.233], [5.524, 6.778, 12.386], [9.137, 2.367, 13.076], [1.458, 9.387, 12.385], [4.939, 1.225, 15.946], [8.219, 8.422, 20.868], [6.927, 6.419, 15.035], [7.567, 3.046, 19.848], [1.249, 4.898, 17.1], [3.031, 8.413, 20.241], [2.296, 3.466, 14.296]]}, "structure_after_r2SCAN": {"cell_angstrom": [10.5, 10.5, 30.0], "elements": "O Si O O Si Si O O O O O Si O Si O Si O O Si O O O O Si Si O Si O Si O Si O O O Si Si O O Si O O O Si O Si O Si Si Si O O O Si Si O O O Si O O O O O O O Si O O O O O O O O O Hf Hf O O O O O O O O Hf O O O O O O O Hf O O O O O O Hf Hf O O O O Hf O Hf Hf O O O Hf Hf O O O O Hf O O O Hf O Hf O O O Hf Hf Hf O Hf O Hf O Hf Hf Hf Hf O O Hf Nb O O O Sn Nb O O O O O O Nb Nb O Nb O O O Nb O O O O O O Sn", "tags": "100000110010011000101101101111001010101110010001001100001110001000001010212211122222122112221212211112211111122111121221112122222222221111221111111111111111111111111111111", "positions_angstrom": [[8.406, 9.474, 9.781], [5.124, 1.172, 6.376], [5.323, 3.706, 8.714], [8.865, 1.651, 6.079], [7.66, 2.62, 6.598], [10.136, 1.412, 7.049], [8.408, 0.012, 12.166], [3.832, 0.558, 10.523], [8.237, 4.099, 6.346], [4.528, 6.225, 8.72], [7.181, 0.068, 19.9], [8.641, 9.618, 8.206], [7.549, 8.554, 5.355], [7.526, 5.324, 15.858], [2.764, 3.314, 12.389], [0.167, 6.698, 8.74], [8.772, 8.165, 7.504], [3.753, 8.69, 9.181], [2.984, 10.056, 9.567], [9.89, 0.076, 7.928], [7.568, 5.706, 10.982], [8.903, 6.148, 16.006], [0.75, 8.021, 7.944], [6.644, 6.992, 11.26], [0.789, 6.091, 12.818], [2.434, 0.303, 8.24], [7.65, 9.517, 11.206], [7.659, 8.074, 11.931], [2.225, 4.076, 11.086], [3.447, 4.396, 10.14], [5.025, 7.752, 8.765], [9.002, 6.321, 5.536], [6.092, 1.909, 10.466], [10.246, 2.674, 8.078], [9.474, 1.204, 12.085], [6.013, 2.256, 8.911], [1.492, 5.484, 14.136], [3.163, 4.462, 7.317], [10.259, 2.894, 9.719], [9.457, 4.205, 10.199], [6.086, 9.934, 11.132], [3.552, 1.296, 5.996], [1.809, 5.321, 7.015], [1.58, 5.498, 11.522], [9.44, 5.14, 6.564], [1.423, 5.681, 8.568], [2.34, 0.419, 6.63], [9.19, 5.59, 10.977], [8.935, 7.883, 5.896], [7.305, 10.165, 7.482], [1.762, 9.554, 10.543], [0.364, 0.463, 12.638], [4.047, 4.688, 8.709], [1.264, 8.144, 6.395], [5.156, 1.198, 8.014], [0.493, 4.634, 6.294], [6.201, 7.676, 9.858], [5.249, 0.795, 11.281], [9.676, 1.611, 10.518], [9.471, 5.82, 8.042], [0.996, 1.225, 6.224], [10.416, 8.448, 5.491], [9.743, 5.661, 12.509], [2.024, 6.709, 6.148], [6.22, 2.295, 5.886], [6.49, 9.203, 6.433], [7.465, 2.416, 8.202], [5.609, 8.139, 7.289], [10.014, 6.837, 10.214], [2.268, 9.375, 6.108], [1.274, 3.093, 10.224], [5.518, 10.246, 5.699], [3.789, 5.037, 24.407], [3.168, 4.023, 15.807], [6.274, 10.286, 22.64], [7.749, 3.286, 24.026], [9.138, 6.945, 20.243], [4.971, 8.574, 20.802], [2.265, 3.303, 18.531], [1.024, 3.283, 22.641], [3.791, 8.535, 24.404], [6.271, 3.287, 22.644], [8.996, 3.295, 22.439], [3.792, 1.536, 24.404], [8.202, 0.764, 15.062], [5.159, 5.037, 22.934], [3.749, 10.288, 22.447], [9.801, 1.835, 16.696], [4.751, 3.021, 18.537], [1.024, 6.783, 22.643], [1.349, 1.531, 24.454], [9.044, 1.538, 24.393], [6.978, 9.5, 17.382], [-0.09, 5.033, 22.926], [0.328, 3.03, 14.63], [6.603, 8.537, 24.455], [1.348, 5.031, 24.456], [9.899, 1.557, 20.724], [1.109, 7.673, 16.311], [4.816, 1.607, 20.8], [0.659, 1.605, 18.542], [-0.087, 8.532, 22.923], [3.745, 6.788, 22.448], [4.911, 4.813, 20.68], [8.308, 7.551, 18.404], [0.12, 6.814, 18.803], [3.436, 2.419, 17.004], [2.439, 5.03, 20.503], [6.441, 8.63, 19.172], [-0.086, 1.532, 22.923], [6.604, 1.535, 24.454], [5.117, 1.214, 12.837], [7.248, 1.598, 17.515], [9.043, 10.136, 20.403], [3.437, 3.204, 20.316], [1.349, 8.534, 24.454], [6.698, 5.018, 17.177], [6.273, 6.786, 22.644], [1.026, 10.284, 22.638], [1.066, 5.011, 18.959], [5.433, 6.805, 19.016], [2.872, 6.161, 18.238], [9.042, 5.038, 24.4], [8.941, 3.473, 20.38], [9.044, 8.534, 24.395], [7.75, 6.784, 24.027], [3.744, 3.291, 22.449], [8.996, 6.787, 22.438], [6.602, 5.036, 24.457], [2.494, 3.282, 24.033], [7.75, 10.284, 24.024], [5.161, 1.535, 22.932], [9.0, 10.287, 22.438], [2.496, 10.282, 24.03], [-0.23, 8.596, 20.833], [6.217, 4.853, 19.097], [2.034, 1.12, 17.189], [3.661, 6.802, 20.144], [2.496, 6.782, 24.033], [5.162, 8.536, 22.932], [3.492, 10.138, 20.33], [7.858, 5.314, 20.052], [-0.254, 5.083, 20.78], [2.283, 6.116, 16.337], [8.328, 0.179, 16.896], [2.23, 1.281, 20.042], [0.876, 7.732, 12.815], [4.77, 10.33, 18.78], [6.033, 1.437, 19.083], [9.834, 7.416, 17.042], [9.358, 9.018, 16.318], [10.204, 3.382, 18.842], [2.967, 9.737, 13.278], [5.251, 9.203, 14.477], [9.743, 0.075, 18.516], [3.807, 6.77, 14.894], [9.117, 2.466, 15.043], [4.34, 0.507, 14.42], [2.826, 1.581, 14.537], [5.287, 7.364, 14.138], [7.896, 3.913, 15.152], [5.386, 6.82, 12.277], [9.009, 2.376, 13.021], [1.449, 9.471, 12.392], [4.912, 1.246, 15.972], [7.746, 8.382, 20.661], [6.623, 6.32, 14.882], [7.112, 3.013, 19.763], [0.795, 5.069, 16.94], [2.57, 8.451, 19.979], [2.121, 3.487, 14.211]]}, "run_times": ["melt and quench of 2 cells with the learned potential PET-MAD, 64 runs (171 atoms): 3,361 to 6,929 s each on 4 vCPUs (AMD EPYC, Intel Xeon).", "r²SCAN relaxation, 128 runs (171 atoms): 155 to 892 s each on 16 vCPUs (AMD EPYC, Intel Xeon).", "HSE06 single point, 4 runs (171 atoms): 633 to 824 s each on 16 vCPUs (AMD EPYC, Intel Xeon)."]}